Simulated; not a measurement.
{"molecule": "Fe(O2CH)", "what": "The cross section and rate for the ionisation of (formato)iron by electrons, with its polarisability, in the gas", "formula": "CHFeO2", "ligands": {"O2CH": "formato"}, "about": "Each species is calculated as one molecule in vacuum, in its lowest form found. Molecules are chosen to fill series, and some have never been made.", "series": ["The ions of M(O2CH), in the gas", "The ions of FeX, in the gas"], "method": {"structure": "The lowest form found of the neutral, a sextet, from starts that the learned potential OrbMol-v2 proposed. It was relaxed in ωB97X-D3(BJ), in PySCF.", "cross_section": "The binary-encounter-Bethe (BEB) model of Kim and Rudd (Phys. Rev. A 50, 3954), a formula with no fitted constant, on the binding and kinetic energies of Hartree–Fock orbitals from PySCF 2.15.1. Those are in def2-TZVP. The level with the largest share (99%) of the orbital that ωB97X-D3(BJ)'s ion lacks is moved to ωB97M-V's vertical ionisation energy, as is any that lies above that, and the others keep Hartree–Fock's energies, which are often too deep. The rates depend strongly on those levels, so they're rougher than the peak. It's the total over all the ions that a collision gives, but leaves out excitation followed by autoionisation. Orbitals of like energies are listed together. Atoms beyond Ne have that basis uncontracted, and SBKJC core potentials, after Huo and Kim (Chem. Phys. Lett. 319, 576). Ionisation from those cores is left out.", "on_G₀W₀'s_levels": "The same sum, on ωB97X-D3(BJ)'s orbitals in that basis, with their binding energies from PySCF's G₀W₀ (density-fitted, by analytic continuation), and with no level moved. Each estimates a band of the photoelectron spectrum, without spin–orbit coupling, though beyond about 20 eV a real band often breaks up into satellites. Levels that DFT puts deeper than 40 eV only keep DFT's energies, and are marked so. A level's make-up is Löwdin's, in the free atoms' orbitals. Each spin has levels of its own, which only roughly stand for the ion's multiplets.", "dipole_and_polarisability": "ωB97M-V without its VV10 term, in PySCF, with all electrons in x2c-TZVPPall and diffuse functions. The polarisability is the electronic part alone, from the dipole in small static fields."}, "checks_against_measurements": ["On 1 measured peak cross section of a transition metal's compound, BEB on Hartree–Fock's levels is off by 0.30 Å² (2.0%), but that is too few to judge. BEB on G₀W₀'s levels is off by 9.7%.", "The rates, and the cross sections away from the peak, aren't checked.", "On 23 measured first photoelectron bands of transition metals' compounds (mostly closed shells), G₀W₀ is off by a mean of 0.25 eV (2.6%) and at most 0.7 eV, which passes the limit of 5% that was set beforehand. Their deeper levels aren't checked.", "On 16 measured polarisabilities (of hydrides, halides, three metallocenes and OsO4), ωB97M-V is off by a mean of 0.31 Å³ (3.6%), which passes the limit of 6% that was set beforehand, as do its trends. It had no case like this one, so this counts as unchecked."], "doubts": ["Some of these results are doubtful; see the notes after them."], "vertical_ionisation_energy_eV": {"ωB97M-V": 7.51, "PBE0-D3(BJ)": 7.66, "r²SCAN-D4": 7.7, "B2GP-PLYP-D3(BJ)": 7.65, "CCSD(T)": 7.72}, "Hartree–Fock_orbitals_[binding_eV,kinetic_eV,electrons]": [[7.7, 15.8, 1, "moved to the ionisation energy"], [12.6, 62.0, 2], [12.7, 150.1, 1], [13.0, 77.6, 1], [13.2, 66.5, 1], [13.9, 57.7, 1], [13.9, 84.5, 1], [16.7, 63.6, 1], [16.8, 46.0, 1], [17.3, 190.5, 1], [17.6, 97.4, 1], [18.1, 61.6, 1], [18.6, 129.3, 1], [18.6, 196.9, 1], [19.3, 56.3, 1], [19.4, 183.6, 1], [20.2, 158.4, 1], [20.3, 126.4, 1], [22.8, 49.0, 2], [36.2, 77.4, 2], [39.5, 67.7, 2], [67.9, 102.7, 1], [69.6, 102.8, 2], [81.2, 105.1, 2], [83.2, 106.0, 1], [110.6, 55.8, 1], [121.4, 56.9, 1], [309.9, 436.1, 2], [559.5, 794.4, 4]], "BEB_cross_section_Å²": {"8 eV": 0.0955, "10 eV": 0.491, "12 eV": 0.826, "15 eV": 1.46, "20 eV": 2.69, "30 eV": 4.8, "50 eV": 6.75, "70 eV": 7.39, "100 eV": 7.52, "200 eV": 6.55, "500 eV": 4.24, "1000 eV": 2.69}, "its_peak": {"eV": 92, "Å²": 7.54}, "BEB_rate_coefficient_for_Maxwellian_electrons_m³_per_s": {"kT = 2 eV": {"value": 4.9e-16, "with_the_methods'_highest_and_lowest_ionisation_energies": [4.3e-16, 4.9e-16]}, "kT = 3 eV": {"value": 2.5e-15, "with_the_methods'_highest_and_lowest_ionisation_energies": [2.3e-15, 2.5e-15]}, "kT = 5 eV": {"value": 1.2e-14, "with_the_methods'_highest_and_lowest_ionisation_energies": [1.1e-14, 1.2e-14]}, "kT = 10 eV": {"value": 5.2e-14, "with_the_methods'_highest_and_lowest_ionisation_energies": [5.1e-14, 5.2e-14]}}, "on_G₀W₀'s_levels": {"G₀W₀_levels_[binding_eV,kinetic_eV,electrons,make-up]": [[7.7, 20.1, 1, "74% Fe 4s"], [10.0, 174.8, 1, "92% Fe 3d"], [11.3, 93.1, 1, "86% O 2p"], [11.7, 64.0, 1, "98% O 2p"], [11.7, 71.6, 2, "94% O 2p"], [12.6, 61.2, 1, "65% O 2p"], [12.6, 96.8, 1, "45% O 2p, 29% Fe 3d"], [13.4, 159.2, 1, "75% Fe 3d"], [14.3, 184.1, 2, "88% Fe 3d"], [14.6, 157.1, 1, "62% Fe 3d, 29% O 2p"], [14.8, 181.3, 1, "85% Fe 3d"], [15.6, 46.1, 1, "60% O 2p, 37% C 2p"], [16.0, 69.5, 1, "50% O 2p, 29% C 2p"], [16.4, 63.6, 1, "74% O 2p"], [16.9, 86.1, 1, "59% O 2p, 24% Fe 3d"], [17.2, 59.9, 1, "58% O 2p"], [17.5, 69.0, 1, "55% O 2p"], [20.6, 47.2, 2, "25% C 2p, 22% O 2p"], [30.8, 78.9, 2, "68% O 2s, 27% C 2p"], [33.9, 68.2, 2, "55% O 2s, 24% C 2s"], [62.4, 102.8, 3, "100% Fe 3p", "DFT's"], [67.7, 104.6, 2, "100% Fe 3p", "DFT's"], [69.2, 105.2, 1, "100% Fe 3p", "DFT's"], [98.0, 55.7, 1, "100% Fe 3s", "DFT's"], [103.4, 56.5, 1, "100% Fe 3s", "DFT's"], [283.5, 435.5, 2, "99% C 1s", "DFT's"], [523.3, 793.8, 4, "100% O 1s", "DFT's"]], "BEB_cross_section_Å²": {"8 eV": 0.0483, "10 eV": 0.38, "12 eV": 0.745, "15 eV": 1.6, "20 eV": 3.2, "30 eV": 5.64, "50 eV": 7.89, "70 eV": 8.62, "100 eV": 8.77, "200 eV": 7.64, "500 eV": 4.93, "1000 eV": 3.13}, "its_peak": {"eV": 92, "Å²": 8.79}, "BEB_rate_coefficient_for_Maxwellian_electrons_m³_per_s": {"kT = 2 eV": 4.4e-16, "kT = 3 eV": 2.5e-15, "kT = 5 eV": 1.3e-14, "kT = 10 eV": 6e-14}, "agreement": "Its first level, at 7.70 eV, is 2% above ωB97M-V's vertical ionisation energy. Its peak is 17% above that on Hartree–Fock's levels, and its rate at kT = 3 eV is within 1% of theirs."}, "in_ωB97M-V": {"dipole_moment_D": 0.31, "mean_polarisability_Å³": 8.83}, "atoms_in_ωB97X-D3(BJ)_Å": "Fe 0.000 0.000 0.000; O 0.074 1.870 -0.942; C -0.466 1.342 -1.954; O -0.765 0.116 -1.952; H -0.676 1.954 -2.841", "notes_on_the_results": {"doubts": ["The quartet of Fe(O2CH) lies too close to its sextet to be sure of its spin."]}, "run_times": ["ωB97X-D3(BJ) relaxations of a neutral species, with its vibrations, and its single points in four functionals and with spin–orbit coupling, and its ions at that structure, its Hartree–Fock orbitals and its dipole in small fields, in PySCF (5 atoms): 1,254 s on 4 vCPUs (AMD EPYC).", "ωB97X-D3(BJ) single points of a neutral and its cation, with the neutral's Hartree–Fock orbitals and G0W0 levels, in PySCF (5 atoms): 68 s on 4 vCPUs (Intel Xeon)."]}